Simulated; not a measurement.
{"formula": "Cr2Ni9Sb", "space_group": "P4/mmm", "property": "electric field gradients and quadrupole couplings", "method": {"name": "r²SCAN", "program": "our DFT code", "known_error": "In our tests on 74 crystals, none a known magnet or with a U, 83 quadrupole couplings lay typically 10% from the measured ones, but small ones can be far off, and in four salts with nearly degenerate d orbitals Fe's Mössbauer splittings were mostly 1.6 to 3 times too large."}, "notes": ["The gradients are for atoms at rest. Vzz is the tensor's principal value of largest size. A coupling is the size of eQVzz/h, for the isotope's tabulated quadrupole moment Q (Stone, IAEA, INDC(NDS)-0833, 2021). A site's number counts its element's sites in the structure's order.", "Spin–orbit coupling is left out, which can move the gradients at and beside Sb. In our tests it moved some heavy elements' by next to nothing, and Bi's in Bi₂Se₃ by over half.", "The gradient at Ni1, Ni2, Ni3 and Ni4 is less sure than the known error says. In our repeats of gradients over 0.3 × 10²¹ V/m² that passed our other checks, our DFT code's and VASP's sizes differed by over a quarter at 17 of 48 sites of Ni and 12 of 44 of Ir, against 4% of all others.", "The gradients are those of the magnetic state, whose order, uneven filling of the orbitals or slight distortion can give a site a gradient or an asymmetry that the structure's symmetry forbids. Where it makes a site's atoms differ, the largest is given. An NQR line leaves out the hyperfine field of that order, which would split it.", "The remaining notes are on the crystal's structure and ground state.", "r²SCAN puts the magnetic metals Cr, Fe and Co too low in energy beside many of their compounds, so one that has been made can seem unstable, most of all where that element is among its competing phases.", "r²SCAN can give a metal moments that are too large, or that the real one lacks, and can choose the wrong order."], "caution": "Some of these results are doubtful; see the notes after them.", "values": {"sites": {"Cr": {"Vzz_1e21_V_per_m2": -0.18, "asymmetry": 0.0, "isotope": "53Cr", "quadrupole_coupling_size_MHz": 0.653, "highest_NQR_line_MHz": 0.327}, "Ni1": {"Vzz_1e21_V_per_m2": -5.25, "asymmetry": 0.0, "isotope": "61Ni", "quadrupole_coupling_size_MHz": 20.6, "highest_NQR_line_MHz": 10.3}, "Ni2": {"Vzz_1e21_V_per_m2": -2.78, "asymmetry": 0.08, "isotope": "61Ni", "quadrupole_coupling_size_MHz": 10.9, "highest_NQR_line_MHz": 5.46}, "Ni3": {"Vzz_1e21_V_per_m2": -2.92, "asymmetry": 0.0, "isotope": "61Ni", "quadrupole_coupling_size_MHz": 11.5, "highest_NQR_line_MHz": 5.73}, "Ni4": {"Vzz_1e21_V_per_m2": -3.58, "asymmetry": 0.11, "isotope": "61Ni", "quadrupole_coupling_size_MHz": 14.0, "highest_NQR_line_MHz": 7.02}, "Sb": {"Vzz_1e21_V_per_m2": 2.84, "asymmetry": 0.0, "Vzz_axis": "along c", "isotope": "121Sb", "quadrupole_coupling_size_MHz": 37.3, "highest_NQR_line_MHz": 11.2}}}, "structure": {"cell": {"a": 3.595, "c": 10.692}, "sites": [["Cr", "2g", 0, 0, 0.3399], ["Ni", "1c", 0.5, 0.5, 0], ["Ni", "2e", 0, 0.5, 0.5], ["Ni", "2h", 0.5, 0.5, 0.3379], ["Ni", "4i", 0, 0.5, 0.1766], ["Sb", "1a", 0, 0, 0]], "relaxed_in": "r²SCAN", "starting_structure": "a calculated one from the Alexandria database"}, "ground_state": {"method": "r²SCAN", "program": "our DFT code", "energy_above_hull_meV_per_atom": 33, "magnetic_order": "ferromagnetic"}, "notes_on_the_results": {"notes": ["By Löwdin's projections, Sb's p orbital along the axis of Vzz holds 1.22 electrons, and the two across it 1.21 each on average. These counts move charge from anions to cations, so they compare only between sites with like neighbours, and to about 0.03 electron. In our tests an imbalance of under 0.2 electron followed the gradient poorly.", "At Cr, Ni1, Ni2, Ni3 and Ni4, a coarser mesh of k-points may change the gradient by up to a quarter, or by 0.04 × 10²¹ V/m² where it is small."]}, "run_times": {"this_property": ["Our DFT code, r²SCAN single point with electric field gradients, 2 runs (12 atoms, spin-polarised): 42 s (600 k-points) and 47 s (1,296 k-points) on 16 vCPUs (AMD EPYC).", "Our DFT code, r²SCAN single point (12 atoms, 784 k-points, spin-polarised): 36 s on 16 vCPUs (AMD EPYC).", "Together these used 33 vCPU-minutes."]}}